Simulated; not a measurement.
{"formula": "InB5O8(OH)2", "space_group": "C2", "property": "band gap", "method": {"name": "HSE06, without phonons or spin–orbit coupling, but for the values that name the coupling", "program": "dft"}, "notes": ["HSE06's band edges were sought on its k-mesh, at points where the ground state's bands lie at or near their edges, and where its own levels pointed to a narrower gap. So a place that symmetry doesn't fix is usually taken from those bands, and is only rough.", "Coordinates of k are in the reciprocal axes of the conventional cell."], "values": {"band_gap_eV": 6.65, "gap_type": "indirect", "valence_top_at": "near k = (0.06, 0.58, −0.26)", "conduction_bottom_at": "Γ", "least_direct_gap_eV": 6.75, "least_direct_gap_at": "Γ", "band_gap_with_spin_orbit_eV": 6.65}, "structure": {"cell": {"a": 4.377, "b": 7.856, "c": 8.594, "beta": 104}, "sites": [["In", "2a", 0, 0.0009, 0], ["H", "4c", 0.2197, 0.4819, 0.4248], ["B", "2b", 0, 0.7451, 0.5], ["B", "4c", 0.0966, 0.6725, 0.2246], ["B", "4c", 0.1129, 0.343, 0.22], ["O", "4c", 0.1403, 0.646, 0.3953], ["O", "4c", 0.1831, 0.5116, 0.1558], ["O", "4c", 0.2289, 0.3207, 0.819], ["O", "4c", 0.2395, 0.7075, 0.8501], ["O", "4c", 0.2466, 0.8525, 0.6037]], "relaxed_in": "r²SCAN", "starting_structure": "a calculated one from the Materials Cloud three-dimensional crystals database, as copied in the data set Massive Atomic Diversity"}, "ground_state": {"method": "r²SCAN", "program": "dft", "energy_above_hull_meV_per_atom": 0, "band_gap_eV": 5.39, "magnetic_order": "none"}, "notes_on_the_results": {"notes": ["Spin–orbit coupling doesn't change the gap in r²SCAN on this structure, and so is taken not to change HSE06's."], "on_the_method": {"known_error": "In our tests on 19 crystals other than halides to which it gave over 6 eV, HSE06 missed the measured gap, mostly an edge of absorption, by 0.65 eV on average, and was usually too narrow."}}, "run_times": {"this_property": ["HSE06 single point with band energies (18 atoms, 45 k-points, bands at 7 k-points): 23 s on 16 vCPUs (AMD EPYC).", "r²SCAN+SOC single point with band energies (18 atoms, 75 k-points, with a search for the band edges over many further k-points): 28 s on 16 vCPUs (AMD EPYC).", "Together these used 14 vCPU-minutes.", "Of these, the runs added for a study of the band edges with spin–orbit coupling (methods run: r²SCAN+SOC) used 7.5 vCPU-minutes.", "A calculation may also rest on runs that weren't added for it."]}}